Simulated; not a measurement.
{"formula": "Li2FeIn(P2O7)2", "space_group": "P1", "property": "magnetic ground state among collinear orders", "method": {"name": "r²SCAN+U (U = 2.5 eV on Fe)", "program": "dft", "known_error": "On oxides and halides with a U in our tests, it told rightly whether a magnet has a net moment or is an antiferromagnet in 158 of 184, missed measured ordered moments by 0.3 μB on average, and gave an order to 10 of 11 that really have none. Its competing phases and elements may have used any of our builds. Put on one zero, their energies agreed within 0.13 meV per atom in nine of ten, but about one magnetic run in fifty ended in another state."}, "notes": ["The moments are spins alone, and a site's is that within a sphere whose radius is about 0.4 of its atom's shortest bond.", "A label such as O1 counts that element's sites, in the structure's order.", "In our tests on oxides, the gap in r²SCAN with a U missed measured ones by 0.5 eV on average, and was about as often too wide as too narrow."], "caution": "Some of these results are doubtful; see the notes after them.", "values": {"magnetic_order": "antiferromagnetic", "kind_of_order_is_decided_in_this_method": true, "net_moment_μB_per_formula_unit": 0.0, "site_moments_μB": {"Fe": [4.05, -4.05], "O1": [0.07, -0.07], "O2": [0.07, -0.07], "O5": [0.05, -0.05], "O8": [0.08, -0.08], "O11": [0.05, -0.05], "O13": [0.06, -0.06]}, "list_of_orders": [{"order": "the ground state's order (spins opposed in all of the Fe–Fe pairs at 4.87 Å, none at 7.03 Å and all at 8.29 Å)", "energy_meV_per_magnetic_atom": -1.4}, {"order": "spins opposed in all of the Fe–Fe pairs at 4.87 Å, none at 7.03 Å and none at 8.29 Å", "energy_meV_per_magnetic_atom": -1.4}, {"order": "spins opposed in all of the Fe–Fe pairs at 4.87 Å, all at 7.03 Å and all at 8.29 Å", "energy_meV_per_magnetic_atom": -1.3}, {"order": "spins opposed in all of the Fe–Fe pairs at 4.87 Å, all at 7.03 Å and none at 8.29 Å", "energy_meV_per_magnetic_atom": -1.3}, {"order": "parallel spins", "energy_meV_per_magnetic_atom": 0}]}, "structure": {"cell": {"a": 4.874, "b": 7.03, "c": 8.287, "alpha": 90.28, "beta": 90.19, "gamma": 109.5}, "sites": [["Li", "1a", 0, 0, 0], ["Li", "1a", 0.3671, 0.336, 0.5079], ["Fe", "1a", 0.9698, 0.9428, 0.6437], ["In", "1a", 0.4057, 0.4104, 0.1442], ["P", "1a", 0.3891, 0.7561, 0.4381], ["P", "1a", 0.5877, 0.1963, 0.8224], ["P", "1a", 0.7828, 0.1421, 0.3272], ["P", "1a", 0.9809, 0.5967, 0.9214], ["O", "1a", 0.0476, 0.7952, 0.8321], ["O", "1a", 0.1188, 0.8077, 0.4735], ["O", "1a", 0.249, 0.5402, 0.9515], ["O", "1a", 0.3177, 0.5505, 0.3569], ["O", "1a", 0.3803, 0.1525, 0.6789], ["O", "1a", 0.428, 0.1731, 0.9827], ["O", "1a", 0.5762, 0.9119, 0.305], ["O", "1a", 0.5774, 0.7685, 0.5866], ["O", "1a", 0.5896, 0.2726, 0.3314], ["O", "1a", 0.7709, 0.4318, 0.8004], ["O", "1a", 0.801, 0.0808, 0.8207], ["O", "1a", 0.8197, 0.6061, 0.0767], ["O", "1a", 0.9489, 0.1577, 0.4855], ["O", "1a", 0.9804, 0.1786, 0.1806]], "relaxed_in": "r²SCAN+U (U = 2.5 eV on Fe)", "starting_structure": "a calculated one from the Materials Project"}, "ground_state": {"method": "r²SCAN+U", "program": "dft", "energy_above_hull_meV_per_atom": 0}, "notes_on_the_results": {"notes": ["By their coarse meshes of k-points, the list's energies can be several meV off.", "Spins are opposed in all of the Fe–Fe pairs at 4.87 Å and in none at 7.03 Å. The spins form alternating (1 0 −1) layers, 4.0 Å apart.", "This is the lowest state found from nine collinear starts. The list's distances and energies, per Fe, are from rougher runs with fewer k-points, on the structure relaxed from parallel spins. With the full k-points, and relaxed only where that promised a gain, this state lies 1.4 meV per Fe below parallel spins. Relaxing this order promised next to no gain, so its structure is the one to which the parallel start relaxed. The list leaves out further states, from −0.1 up."]}}